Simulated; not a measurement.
{"formula": "Ti4O7", "space_group": "P1", "property": "the gap in a hybrid made for molecules, with unscreened exchange at long range", "method": {"name": "a long-range corrected hybrid, starting from the crystal as relaxed in r²SCAN+U (U = 1.4 eV on Ti)", "program": "dft", "settings": {"hybrid": "LC-wPBE"}, "run_in": "LC-ωPBE", "as_run": ["The DFT code calculated the crystal as relaxed in r²SCAN+U, with no atom moved and in its magnetic order, in LC-ωPBE, which has no exact exchange at short range and 100% at long range, on PBE."], "in_general": "CAM-B3LYP (Yanai et al., 2004) and LC-ωPBE (Vydrov and Scuseria, 2006) lack a crystal's screening. Spin–orbit coupling and zero-point motion are left out. Allowing for those, in our tests CAM-B3LYP's gaps were 1 to 3 eV too wide in semiconductors and main-group oxides, and LC-ωPBE's 4 to 5, reaching 5 and 7 with partly filled d shells. CAM-B3LYP was within about 1 eV in alkali halides and alkaline-earth fluorides. The DFT code gives the levels and the moments. Our own scripts find the band edges, taking levels between the k-mesh's points from a like hybrid of shorter range."}, "notes": ["The DFT code calculated the crystal as relaxed in r²SCAN+U, with no atom moved and in its magnetic order, in LC-ωPBE, which has no exact exchange at short range and 100% at long range, on PBE."], "structure": {"cell": {"a": 5.651, "b": 6.948, "c": 7.138, "alpha": 63.92, "beta": 71.25, "gamma": 75.47}, "sites": [["Ti", "1a", 0, 0, 0], ["Ti", "1a", 0.0019, 0.9982, 0.5052], ["Ti", "1a", 0.4323, 0.7323, 0.3201], ["Ti", "1a", 0.4498, 0.7482, 0.8139], ["Ti", "1a", 0.5157, 0.2787, 0.6556], ["Ti", "1a", 0.5365, 0.2651, 0.1543], ["Ti", "1a", 0.8978, 0.4734, 0.6713], ["Ti", "1a", 0.9143, 0.467, 0.1715], ["O", "1a", 0.0903, 0.701, 0.4903], ["O", "1a", 0.1259, 0.8873, 0.7602], ["O", "1a", 0.176, 0.2583, 0.7915], ["O", "1a", 0.2561, 0.4642, 0.0498], ["O", "1a", 0.3323, 0.8284, 0.0657], ["O", "1a", 0.3738, 0.0242, 0.3201], ["O", "1a", 0.5115, 0.4273, 0.3369], ["O", "1a", 0.5412, 0.5962, 0.6147], ["O", "1a", 0.6303, 0.9782, 0.6531], ["O", "1a", 0.6876, 0.2038, 0.8976], ["O", "1a", 0.7431, 0.5399, 0.9384], ["O", "1a", 0.802, 0.7434, 0.1792], ["O", "1a", 0.8828, 0.1532, 0.2176], ["O", "1a", 0.9146, 0.3208, 0.4752]], "relaxed_in": "r²SCAN+U (U = 1.4 eV on Ti)", "starting_structure": "a measured one from the Crystallography Open Database"}, "values": {"band_gap_by_LC-ωPBE_in_eV": 6.73}, "notes_on_the_results": {"notes": ["Band gap (LC-ωPBE): 6.73 eV, indirect. The least direct gap is 6.75 eV. That is in the zone of the magnetic cell, which is twice as large as the crystal's primitive cell and folds its bands. r²SCAN+U's own gap is 0.64 eV, and its least direct gap is 0.66 eV.", "Moments in LC-ωPBE: Ti7 0.63 (0.51 before), Ti5 0.64 (0.56 before), Ti1 0.69 (0.61 before), Ti2 0.67 (0.60 before) μB, with a net moment of 0.00 μB per formula unit."]}, "run_times": {"this_calculation": ["LC-ωPBE single point (44 atoms, 18 k-points, spin-polarised): 85 min on 16 vCPUs (Intel Xeon).", "The DFT code, double-range-separated hybrid single point with band energies (44 atoms, 18 k-points, bands at 8 k-points, spin-polarised): 20 min on 32 vCPUs (AMD EPYC).", "Together these used 33 vCPU-hours."]}}